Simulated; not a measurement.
{"formula": "ThSn2F8", "space_group": "C2/m", "property": "spin–orbit splittings at the band edges", "method": {"name": "r²SCAN with spin–orbit coupling", "program": "dft", "known_error": "In our tests on 11 semiconductors with no atom heavier than tellurium, r²SCAN's split-off energies were typically 5% under the measured ones (in Carrier and Wei, arXiv:cond-mat/0403409), while its gaps are usually too narrow, and its spin splittings have had only one test against measurement (Sakano et al., arXiv:1205.3005)."}, "notes": ["The bands, and so the gap, were made self-consistent with spin–orbit coupling, with no atom moved.", "The crystal has an inversion, which with time reversal keeps every level twofold, so no band's spins are split.", "Coordinates of k are in the reciprocal axes of the conventional cell.", "The remaining notes are on the crystal's structure and ground state.", "The gap of a halide in r²SCAN+rVV10 is typically 25 to 35% too narrow, by our tests."], "structure": {"cell": {"a": 14.84, "b": 4.057, "c": 5.8, "beta": 112.62}, "sites": [["Th", "2a", 0, 0, 0], ["Sn", "4i", 0.3139, 0, 0.3333], ["F", "4i", 0.0986, 0, 0.4196], ["F", "4i", 0.152, 0, 0.9868], ["F", "4i", 0.2853, 0, 0.6715], ["F", "4i", 0.4864, 0, 0.1986]], "relaxed_in": "r²SCAN+rVV10", "starting_structure": "a calculated one from the Alexandria database"}, "values": {"r²SCAN_gap_without_the_coupling_eV": 4.74, "r²SCAN_gap_with_the_coupling_eV": 4.7, "valence_top_at": "near k = (0.99, 0.45, −0.5)", "conduction_bottom_at": "near k = (0.6, 0, 0.4)", "valence_spin_splitting_meV": 0, "valence_spin_splitting_coefficient_α_eV_Å": 0, "conduction_spin_splitting_meV": 0, "conduction_spin_splitting_coefficient_α_eV_Å": 0}, "ground_state": {"method": "r²SCAN+rVV10", "program": "dft", "energy_above_hull_meV_per_atom": 43, "magnetic_order": "none"}, "notes_on_the_results": {"notes": ["Without the coupling, neither edge is a threefold level that lies clear of the other bands, so no split-off energy is given."]}, "run_times": {"this_property": ["r²SCAN single point, 2 runs (11 atoms): 7 s (60 k-points) and 15 s (243 k-points) on 4 vCPUs (Intel Xeon).", "r²SCAN single point with band energies, 3 runs (11 atoms, 60 k-points): from 8 s (bands at 22 k-points) to 14 s (bands at 112 k-points) on 4 vCPUs (Intel Xeon), summing to 33 s.", "r²SCAN+SOC single point with band energies (11 atoms, 60 k-points, with a search for the band edges over many further k-points): 9 s on 16 vCPUs (Intel Xeon).", "Together these used 6.1 vCPU-minutes."]}}